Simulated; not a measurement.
{"formula": "BaAg2GeSe3S", "space_group": "Cm", "property": "band gap", "method": {"name": "HSE06, without phonons or spin–orbit coupling, but for the values that name the coupling", "program": "dft", "known_error": "In our tests on 80 compounds of Cu or Ag, HSE06 missed the measured gap by 0.35 eV on average, and was usually too narrow."}, "notes": ["Coordinates of k are in the reciprocal axes of the conventional cell."], "structure": {"cell": {"a": 8.206, "b": 10.021, "c": 6.418, "beta": 129.36}, "sites": [["Ag", "4b", 0, 0.2429, 0], ["Ba", "2a", 0.4862, 0, 0.4913], ["Ge", "2a", 0.9934, 0, 0.5122], ["Se", "2a", 0.6395, 0, 0.115], ["Se", "4b", 0.1517, 0.1939, 0.5046], ["S", "2a", 0.0217, 0, 0.8799]], "relaxed_in": "r²SCAN+rVV10", "starting_structure": "a calculated one from the Open Quantum Materials Database"}, "values": {"band_gap_eV": 1.05, "gap_type": "indirect", "valence_top_at": "zone-boundary point k = (1, 0, −0.5)", "conduction_bottom_at": "Γ", "least_direct_gap_eV": 1.49, "least_direct_gap_at": "zone-boundary point k = (1, 0, −0.5)", "band_gap_with_spin_orbit_eV": 1.05}, "ground_state": {"method": "r²SCAN+rVV10", "program": "dft", "energy_above_hull_meV_per_atom": 8, "band_gap_eV": 0.49, "magnetic_order": "none"}, "notes_on_the_results": {"notes": ["Spin–orbit coupling doesn't change the gap in r²SCAN on this structure, and so is taken not to change HSE06's."]}, "run_times": {"this_property": ["HSE06 single point with band energies (8 atoms, 90 k-points, bands at 2 k-points): 30 s on 16 vCPUs (AMD EPYC).", "r²SCAN single point, 2 runs (8 atoms): 15 s (60 k-points) and 25 s (192 k-points) on 4 vCPUs.", "r²SCAN single point with band energies (8 atoms, 5×5×5 k-mesh, bands at 200 k-points): 20 s on 16 vCPUs (AMD EPYC).", "r²SCAN single point with band energies (8 atoms, 5×5×5 k-mesh, bands at 29 k-points): 25 s on 4 vCPUs (AMD EPYC).", "r²SCAN+SOC single point with band energies (8 atoms, 72 k-points, with a search for the band edges over many further k-points): 57 s on 16 vCPUs (AMD EPYC).", "Together these used 33 vCPU-minutes.", "Of these, the runs added for a study of the band edges with spin–orbit coupling (methods run: r²SCAN, r²SCAN+SOC) used 25 vCPU-minutes.", "A calculation may also rest on runs that weren't added for it."]}}